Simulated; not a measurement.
{"formula": "Ra4SeS3", "space_group": "Cmmm", "property": "refractive index and optical absorption", "method": {"name": "r²SCAN+rVV10 by independent particles, moved to HSE06's gap, without excitons, local fields, phonons or spin–orbit coupling", "program": "dft", "known_error": "In our tests on 54 crystals with direct gaps over 1.2 eV, it missed the refractive index measured below the gap by 3% on average, while Abbe numbers were about a quarter too high, and absorption near the edge was often only half the measured."}, "notes": ["The onsets share the error of HSE06's gap. In our tests on 150 semiconductors to which it gave 1 to 4 eV, HSE06 missed the measured gap by 0.3 eV on average, and was up to about 1 eV too narrow in ionic ones.", "The remaining notes are on the crystal's structure and ground state.", "Nearly all the compounds of Ra from which the hull is built are copies of like elements' compounds, so a missing competing phase is likelier than usual.", "The gap in r²SCAN+rVV10 is typically 20 to 30% too narrow, by our tests.", "With spin–orbit coupling a gap in r²SCAN+rVV10 is usually too narrow, so it needn't be nearer the real one than the gap without."], "caution": "Some of these results are doubtful; see the notes after them.", "structure": {"cell": {"a": 9.392, "b": 13.282, "c": 4.695}, "sites": [["Ra", "4g", 0.2445, 0, 0], ["Ra", "4j", 0, 0.2473, 0.5], ["Se", "2c", 0.5, 0, 0.5], ["S", "2d", 0, 0, 0.5], ["S", "4e", 0.25, 0.25, 0]], "relaxed_in": "r²SCAN+rVV10", "starting_structure": "a guess, made by putting other elements into another crystal's structure, with its cell estimated from like compounds, by learned potentials and a fit to DFT's volumes"}, "values": {"refractive_index_at_long_wavelengths": 2.11, "electronic_permittivity": 4.43, "refractive_index_at_589_nm": 2.2, "birefringence_at_long_wavelengths": 0.001, "birefringence_at_589_nm": 0.001, "abbe_number": 14, "onset_of_direct_absorption_at_1_per_μm_eV": 3.22, "onset_above_band_gap_eV": 0.03, "onset_of_direct_absorption_at_10_per_μm_eV": 3.68, "direct_absorption_at_589_nm_per_μm": 0, "efficiency_of_an_ideal_solar_cell_0.5_μm_thick_by_direct_absorption_percent": 2.7}, "ground_state": {"method": "r²SCAN+rVV10", "program": "dft", "energy_above_hull_meV_per_atom": 5, "magnetic_order": "none"}, "notes_on_the_results": {"notes": ["Every transition is moved up by 0.57 eV, which makes the least direct gap 3.19 eV, as in HSE06. That is also its band gap.", "The transition across r²SCAN+rVV10's least direct gap, at Γ, is weak: its Kane energy 2|p|²/m is 0.88 eV, as a mean over polarisations (1.2 along a, 0.00 along b and 1.4 along c). That is summed over the 3 transitions within about 0.03 eV of the lowest. The first transition at that point whose mean Kane energy is 1 eV or more lies 0.05 eV higher.", "The polarisations' onsets lie close together: their spread, from where one reaches 1 per μm to where all do, is 0.01 eV.", "Up to 10 eV, the mean ε₂, smoothed by 0.1 eV, has peaks of 6.0 at 6.6 eV and 7.3 at 7.8 eV.", "Sunlight (AM1.5G) offers 1.1 mA/cm² above the band gap of 3.19 eV, of which a film 500 nm thick on a mirror, with no reflection at its front, absorbs 1.0. With only the radiative loss of a perfect absorber with that gap, a film's efficiency would be 2.7%.", "Spin–orbit coupling, which is left out, narrows the least direct gap by 0.21 eV, and may move the onsets by as much."]}, "run_times": {"this_property": ["HSE06 single point with band energies (8 atoms, 45 k-points, bands at 8 k-points): 27 s on 16 vCPUs (Intel Xeon).", "r²SCAN+rVV10 single point with independent-particle optics, 2 runs (8 atoms, 54 k-points): 47 s (1 k-point for the optics, 41 empty bands) and 8.1 min (70 empty bands, k·p interpolation between the k-points) on 4 vCPUs (Intel Xeon).", "Together these used 43 vCPU-minutes."]}}